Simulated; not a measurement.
{"formula": "BaP3", "space_group": "C2/m", "property": "band gap under pressure", "method": {"name": "r²SCAN, from cells of slightly less and more volume with the shape and atoms relaxed, at 0 K", "program": "dft", "known_error": "In our tests of r²SCAN on nine mostly stiff crystals without moments, the gap's dE/d ln V was on average 1.0 eV from the measured one and its dE/dP 7 meV per GPa, though a soft crystal's error per GPa can be many times that."}, "notes": ["The remaining notes are on the crystal's structure and ground state.", "A crystal with this formula and space group has been made, but this one began from another, predicted structure, and needn't have the same arrangement of atoms."], "caution": "The crystal's structure or ground state is in some doubt; see the notes after the results.", "values": {"gap_slope_with_pressure_meV_per_GPa": -49.7, "gap_slope_with_log_volume_eV": 2.23, "least_direct_gap_slope_with_log_volume_eV": 1.9, "hydrostatic_bulk_modulus_GPa": 44.9}, "structure": {"cell": {"a": 9.752, "b": 7.433, "c": 5.946, "beta": 113.72}, "sites": [["Ba", "4i", 0.1615, 0, 0.3522], ["P", "4i", 0.4787, 0, 0.1759], ["P", "8j", 0.1412, 0.2482, 0.8345]], "relaxed_in": "r²SCAN", "starting_structure": "a calculated one from the Alexandria database"}, "ground_state": {"method": "r²SCAN", "program": "dft", "energy_above_hull_meV_per_atom": 34, "band_gap_eV": 0.14, "magnetic_order": "none"}, "notes_on_the_results": {"notes": ["With 1% less and more volume (steps of 0.01 in ln V), and the shape and atoms relaxed, the pressure changes by +0.46 and −0.44 GPa, which is a bulk modulus of 44.9 GPa. Each 1% of volume changes a by 0.15%, b by 0.30% and c by 0.49%, and the angles too.", "The r²SCAN gap changes by −22 meV when squeezed and by +22 meV when stretched, so dE/d ln V is 2.23 eV and dE/dP is −49.7 meV per GPa.", "The least direct gap changes by −19 meV when squeezed and by +19 meV when stretched, so its dE/d ln V is 1.90 eV and its dE/dP is −42.3 meV per GPa.", "The remaining notes are on the crystal's structure and ground state.", "The crystal lies 34 meV per atom above another structure of this formula, one from the Materials Project in space group C2/m too but with its atoms arranged differently.", "In r²SCAN, a gap as narrow as this crystal's is often half the real one, or less."]}, "run_times": {"this_property": ["r²SCAN relaxation in a fixed cell, 7 runs (8 atoms, 192 k-points): from 5 s (5 steps) to 12 s (4 steps) on 16 vCPUs, summing to 52 s.", "r²SCAN single point with band energies, 3 runs (8 atoms, 147 k-points, bands at 196 k-points): 6 to 8 s each on 16 vCPUs, summing to 21 s.", "Together these used 19 vCPU-minutes."]}}